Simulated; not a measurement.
{"step": "CCHCHCHCHC* → 2 CHCHC*", "face": "Ir(111)", "about": "Part of a network of reactions for the thermal atomic layer deposition of Ir on itself. The slab was cut from the crystal at rev-vdW-DF2's lattice (a = 3.859 Å), and is 11.1 Å thick, with its lowest 67% of atoms held. In rev-vdW-DF2's tests of this slab with Cl, CO and an adatom, a finer k-mesh than the energies' moved an energy of adsorption by up to 0.02 eV (1.0%), a wider cell (where the site was the same) by 0.05 eV (2.3%), and more held layers by 0.06 eV (2.9%), where the percentages are of those energies' mean size.", "method": "Plane-wave PAW DFT in our DFT code. rev-vdW-DF2 made the structures and vibrations, from starts that learned potentials proposed, and r²SCAN+rVV10, optB88-vdW and RPBE are single points on those structures. optB88-vdW is close kin to rev-vdW-DF2, so their agreement shows little, and RPBE has no dispersion, so it binds large fragments too weakly. A star marks what is adsorbed. Each fragment is alone in its cell on a clean face, where a film that grows is crowded and rough. Energies are electronic, with no zero-point energy unless they say so. The slab is Ir96, with its lowest 64 atoms held, in a cell of 1.03 nm² by 27.5 Å, with a dipole correction. Its k-mesh is 2×2 shifted for structures and 3×3 shifted for energies, which are extrapolated from a Gaussian smearing of 0.2 eV. Each energy had a search for lower electronic states. rev-vdW-DF2's also tested for a magnet, and the other methods have spin only where it found one. Wavenumbers are with the slab held still, so by the reduced mass the stretch of a bond to one of its atoms is too low, by up to about half where that atom is much the lighter. Reactants and products are each at their lowest found, and apart, from runs that aren't among those timed here. Atoms count as bonded within 1.22 times the sum of their covalent radii plus 0.1 Å, and hollows of different stacking aren't told apart.", "search": "The learned potential PET-MAD began 18 scans and 40 guesses with the bonds half made, and refined the lowest, which it also tried at 24 other places. Another learned potential climbed from 32 copies of the lowest tops. DFT tried 2 of the lowest paths, and a lower one may exist. Moves between sites and conformers are taken to be faster than the step. One calculator jumped between all these structures, which is the likely cause of any warning on its trajectory's energy.", "known_errors": ["Against 15 barriers of small molecules on Ru, Rh, Ir and NiAl, derived from measurements (three are those of functionals that match molecular beams, one of them RPBE), the mean absolute error was 0.41 eV (46% of the mean size) in rev-vdW-DF2, 0.50 (55%) in r²SCAN+rVV10, 0.35 (39%) in optB88-vdW and 0.16 (18%) in RPBE. On average rev-vdW-DF2 put the 7 from the gas 0.56 eV (77%) too low, the 5 splittings on the surface 0.29 eV (31%) too low and the 3 recombinations 0.28 eV (22%) too high. In rev-vdW-DF2, 29 differences between them of over 0.2 eV (0.87 on average) were 58% off, and 86% had the right sign. So rev-vdW-DF2 missed our pass mark (0.2 eV and 25%, with differences under 50% off and 85% right in sign). RPBE met it. Trends between faces are barely tested. No measured case had a halogen, a precursor or a large ligand, or was on Mo or a silicide.", "A random 162 steps were searched again on PET-MAD alone, about three times as hard and from another seed. In rev-vdW-DF2 its top was over 0.1 eV lower (about 14% of a typical barrier) in 24, and that much higher in 11. Only 10 of the lower ones were converged saddles that lead to the products, and those were at most 0.5 eV lower.", "As a test of the program alone, VASP made r²SCAN+rVV10 single points on the same structures for 1099 steps of smaller fragments without spin. Its barriers differed from our DFT code's by a mean 0.004 eV (0.6% of their mean size), and by at most 0.03."], "outcome": "The top is a saddle that was converged on DFT's forces, with a negative curvature along its mode. DFT relaxations from its two sides gave the structures before and after it. Those could stop at 0.05 eV/Å, so either may be a shelf and no true minimum.", "top_above_the_reactants_eV": {"rev-vdW-DF2": 1.6, "r²SCAN+rVV10": 1.67, "optB88-vdW": 1.64, "RPBE": 1.63, "range": "0.07 eV, 4% of their mean size (0.07 eV without RPBE)"}, "reaction_energy_eV": {"rev-vdW-DF2": 0.52, "r²SCAN+rVV10": 0.44, "optB88-vdW": 0.59, "RPBE": 0.53, "range": "0.15 eV, 29% of their mean size (0.15 eV without RPBE)", "signs": "agree"}, "rates": {"about": "By transition-state theory, at kT/h over the highest in free energy of the top and the two sides, with no tunnelling, diffusion or count of equivalent paths. Where two fragments meet, a constant is per site, and is to be multiplied by both coverages. The adsorbate's atoms vibrate harmonically on a rigid slab, with imaginary modes and those under 50 cm⁻¹ raised to that, which understates the entropy of what is loosely bound.", "°C": [200, 300, 400], "forward": {"rev-vdW-DF2_zero_point_change_to_the_top_eV": -0.09, "rev-vdW-DF2_prefactor_over_the_top_at_300_°C_per_s": "2.2e+13", "log10_rate_constant_per_s": {"rev-vdW-DF2": [-2.9, 0.0, 2.1], "r²SCAN+rVV10": [-3.6, -0.6, 1.6], "optB88-vdW": [-3.3, -0.3, 1.8], "RPBE": [-3.2, -0.2, 1.9], "range": [0.7, 0.6, 0.5], "range_without_RPBE": [0.7, 0.6, 0.5]}}, "backward": {"rev-vdW-DF2_zero_point_change_to_the_top_eV": -0.01, "rev-vdW-DF2_prefactor_over_the_top_at_300_°C_per_s": "7.9e+12", "log10_rate_constant_per_s": {"rev-vdW-DF2": [1.5, 3.5, 4.9], "r²SCAN+rVV10": [-0.1, 2.2, 3.8], "optB88-vdW": [1.8, 3.8, 5.2], "RPBE": [1.3, 3.4, 4.8], "range": [1.9, 1.6, 1.4], "range_without_RPBE": [1.9, 1.6, 1.4]}}}, "in_rev-vdW-DF2": {"apart": {"CCHCHCHCHC*": "C to 3 Ir (×2); C to 1 Ir (×4)", "CHCHC*": "C to 3 Ir; C to 1 Ir; C to 2 Ir"}, "along_the_path": {"before": {"eV_against_the_top_on_the_structures_mesh": -1.52, "parting_C4–C6_Å": 1.45, "bonded": "C to 3 Ir (×2); C to 1 Ir (×4)"}, "top": {"eV_against_the_top_on_the_structures_mesh": 0.0, "parting_C4–C6_Å": 2.11, "bonded": "C to 3 Ir (×2); C to 1 Ir (×4)"}, "after": {"eV_against_the_top_on_the_structures_mesh": -0.49, "parting_C4–C6_Å": 2.81, "bonded": "C to 3 Ir (×2); C to 1 Ir (×2); C to 2 Ir (×2)"}}, "at_the_top": {"bonds_to_the_slab_Å": {"C1–Ir(s)": [1.99, 1.99, 2.12], "C2–Ir(s)": [2.25], "C4–Ir(s)": [2.06], "C6–Ir(s)": [2.07], "C8–Ir(s)": [2.27], "C10–Ir(s)": [1.99, 1.99, 2.09]}, "own_bonds_Å": {"C1–C2": 1.43, "C2–C4": 1.43, "C6–C8": 1.43, "C8–C10": 1.44}, "bader_charge_e": -0.83, "bader_charges_e": {"C1": -0.37, "C2": -0.04, "C4": -0.15, "C6": -0.15, "C8": -0.04, "C10": -0.37}, "work_function_eV": {"clean": 5.75, "with_it": 4.61}, "d_band_centre_of_the_bonded_atoms_when_clean_eV": -2.13, "largest_move_of_a_slab_atom_Å": 0.29, "wavenumbers_cm-1": "479i 134 252 263 331 389 426 450 494 521 527 537 694 698 746 796 868 892 1051 1057 1146 1153 1204 1216 1315 1320 3026 3027 3041 3044", "structure_Å": "C1 0.00 0.00 1.33; C2 0.76 0.83 2.21; H3 1.36 0.41 3.03; C4 0.77 2.25 2.00; H5 1.38 2.85 2.69; C6 -1.07 3.30 2.00; H7 -0.87 4.13 2.68; C8 -2.30 2.60 2.20; H9 -2.97 2.88 3.01; C10 -2.64 1.55 1.27; Ir(s) -1.31 0.74 0.02; Ir(s) 0.05 -1.61 0.15; Ir(s) 1.52 0.80 0.09; Ir(s) 0.09 3.16 0.29; Ir(s) -2.71 3.26 0.07; Ir(s) -4.08 0.79 0.11"}}, "run_times": ["a search for a fragment's poses with the learned potential PET-MAD (106 atoms): 338 s on 16 vCPUs (AMD EPYC).", "a search for a step's saddles with the learned potential PET-MAD (106 atoms): 520 s on 16 vCPUs (AMD EPYC).", "rev-vdW-DF2 search for a saddle and its ends in our DFT code, with the learned potential PET-MAD choosing the steps (106 atoms): 1,227 s on 16 vCPUs (AMD EPYC).", "rev-vdW-DF2 relaxation of a slab in our DFT code (96 atoms): 58 s on 16 vCPUs (AMD EPYC).", "rev-vdW-DF2 single point on a slab in our DFT code, with a search for lower electronic states, 3 runs (96 to 106 atoms): 30 to 609 s each on 16 vCPUs (AMD EPYC).", "r²SCAN+rVV10 single point on a slab in our DFT code, with a search for lower electronic states, 2 runs (96 to 106 atoms): 206 to 289 s each on 16 vCPUs (AMD EPYC).", "optB88-vdW single point on a slab in our DFT code, with a search for lower electronic states, 2 runs (96 to 106 atoms): 52 to 88 s each on 16 vCPUs (AMD EPYC).", "RPBE single point on a slab in our DFT code, with a search for lower electronic states, 2 runs (96 to 106 atoms): 39 to 79 s each on 16 vCPUs (AMD EPYC).", "searches for saddles and their ends with a learned potential, and not DFT (106 atoms): 6 s on one shared H100.", "rev-vdW-DF2 force constants of an adsorbate by finite differences in our DFT code, 2 runs (106 atoms): 896 to 1,038 s each on 16 vCPUs (AMD EPYC)."]}